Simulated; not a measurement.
{"formula": "AgCoO2", "space_group": "P6_3/mmc", "property": "band gap", "method": {"name": "HSE06, without phonons or spin–orbit coupling, but for the values that name the coupling", "program": "dft", "known_error": "In our tests on eight compounds of Cr, Fe, Co or Ni without moments, HSE06's gap was always wider than the measured one, by 0.5 to 2.3 eV, about as much as it lay above plain r²SCAN's."}, "notes": ["If this gap lies between the filled and the empty d levels of Co, HSE06 may overstate it, since in pyrite it sets such levels over 1 eV farther apart than GW does (Zhang and Jiang, 2021, Front. Chem. 9, 747972).", "HSE06's band edges were sought on its k-mesh, at points where the ground state's bands lie at or near their edges, and where its own levels pointed to a narrower gap. So a place that symmetry doesn't fix is usually taken from those bands, and is only rough.", "Coordinates of k are in the reciprocal axes of the conventional cell."], "structure": {"cell": {"a": 2.867, "c": 24.508}, "sites": [["Ag", "2a", 0, 0, 0], ["Ag", "2c", "1/3", "2/3", 0.25], ["Co", "4f", "1/3", "2/3", 0.625], ["O", "4e", 0, 0, 0.0858], ["O", "4f", "1/3", "2/3", 0.1642]], "relaxed_in": "r²SCAN+U (U = 2.3 eV on Co)", "starting_structure": "a calculated one from the Materials Project"}, "values": {"band_gap_eV": 2.74, "gap_type": "indirect", "valence_top_at": "M", "conduction_bottom_at": "near k = (0.31, 0, 0)", "least_direct_gap_eV": 3.52, "least_direct_gap_at": "near k = (0.28, 0, 0)", "band_gap_with_spin_orbit_eV": 2.74}, "ground_state": {"method": "r²SCAN+U", "program": "dft", "energy_above_hull_meV_per_atom": 0, "band_gap_eV": 1.73, "magnetic_order": "none"}, "notes_on_the_results": {"notes": ["Spin–orbit coupling doesn't change the gap in r²SCAN on this structure, and so is taken not to change HSE06's."]}, "run_times": {"this_property": ["HSE06 single point with band energies (16 atoms, 64 k-points, bands at 7 k-points): 17 s on 16 vCPUs (AMD EPYC).", "r²SCAN single point, 2 runs (16 atoms): 5 s (64 k-points) and 22 s (338 k-points) on 4 vCPUs (AMD EPYC).", "r²SCAN single point with band energies, 2 runs (16 atoms, 64 k-points): 13 s (bands at 28 k-points) and 15 s (bands at 54 k-points) on 4 vCPUs (AMD EPYC).", "r²SCAN+SOC single point with band energies (16 atoms, 64 k-points, with a search for the band edges over many further k-points): 10 s on 16 vCPUs (AMD EPYC).", "Together these used 11 vCPU-minutes.", "Of these, the runs added for a hybrid functional (methods run: HSE06) used 4.5 vCPU-minutes.", "Of these, the runs added for a study of the band edges with spin–orbit coupling (methods run: r²SCAN, r²SCAN+SOC) used 6.3 vCPU-minutes.", "A calculation may also rest on runs that weren't added for it."]}}